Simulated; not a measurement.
{"formula": "Rb3Fe2S4", "space_group": "Pnma", "property": "phonon spectrum", "method": {"name": "harmonic phonons by finite displacements in r²SCAN+rVV10", "program": "The DFT code for the forces and phonopy 4.13 for the interpolation, with our own scripts for the force constants and sums", "known_error": "In our tests of r²SCAN on magnetic insulators, mostly with a U, the highest optical frequency at Γ, without any longitudinal shift, was typically 1% from the measured one and at worst 35% (17 crystals), and the entropy, which lacks the spins' part, up to 22% too low (4)."}, "notes": ["The force constants are from frozen waves at 8 distinct wavevectors, on a superlattice that is at least 14 Å across.", "The LO–TO splitting is from Born charges and ε∞ found by perturbation theory with PBEsol+U, on the crystal as relaxed in PBEsol+U, with a U of 3.5 eV on Fe, so the longitudinal modes and the highest frequency are less sure than the rest.", "The sums over the modes are given whether or not the crystal survives to each temperature, and leave out anharmonicity, thermal expansion and the spins' part.", "An instability between the calculated wavevectors could be missed, as could a weak one to a uniform strain.", "The Debye temperature is that of a Debye spectrum with the same mean frequency, and can lie far from the usual one, which rests on the sound waves.", "The dispersion's lines are in the reciprocal axes of the conventional cell, and run from Γ up to the wave that doubles the primitive cell. A point with * is interpolated, which is least sure for the lowest branches, and can make a real mode imaginary. At ζ = 0 the longitudinal modes have their shift for that direction. Only the lowest and the highest modes are listed, and … stands for the rest.", "Wavevectors q are in the reciprocal axes of the conventional cell.", "The remaining notes are on the crystal's structure and ground state.", "Without a U, the gap in r²SCAN+rVV10 of a compound with moments on an open d shell can be several times too narrow.", "r²SCAN+rVV10 can choose the wrong magnetic order, or give one to a crystal that really has none."], "structure": {"cell": {"a": 7.357, "b": 10.992, "c": 11.912}, "sites": [["Rb", "4c", 0.0815, 0.25, 0.2291], ["Rb", "8d", 0.0666, 0.0707, 0.8624], ["Fe", "8d", 0.0517, 0.1234, 0.5309], ["S", "4c", 0.2811, 0.25, 0.4698], ["S", "4c", 0.4148, 0.25, 0.8449], ["S", "8d", 0.1488, 0.555, 0.6076]], "relaxed_in": "r²SCAN+rVV10", "starting_structure": "a calculated one from the Materials Project"}, "values": {"has_imaginary_modes": false, "highest_frequency_cm-1": 378, "optical_frequencies_at_gamma_cm-1": [45, 48, 50, 51, 52, 53, 54, 55, 57, 58, 61, 62, 63, 65, 66, 66, 68, 69, 72, 75, 75, 77, 77, 78, 78, 80, 83, 86, 87, 89, 90, 91, 92, 94, 95, 96, 96, 101, 106, 108, 108, 110, 110, 111, 113, 113, 113, 116, 118, 123, 126, 128, 132, 133, 134, 142, 145, 147, 153, 153, 157, 160, 162, 167, 168, 170, 178, 180, 182, 184, 186, 190, 193, 245, 245, 258, 258, 259, 260, 260, 262, 279, 280, 282, 282, 290, 290, 295, 298, 326, 327, 328, 329, 340, 343, 345, 348, 350, 352, 354, 356, 361, 370, 372, 375], "frequencies_at_zone_boundary_cm-1": {"q = (0, 0, 1/2)": [26, 26, 28, 28, 49, 49, 52, 52, 53, 53, 56, 56, 60, 60, 61, 61, 65, 65, 68, 68, 71, 71, 72, 72, 74, 74, 76, 76, 83, 83, 87, 87, 88, 88, 92, 92, 92, 92, 98, 98, 108, 108, 109, 109, 110, 110, 114, 114, 115, 115, 119, 119, 127, 127, 129, 129, 133, 133, 143, 143, 150, 150, 155, 155, 161, 161, 168, 168, 173, 173, 183, 183, 186, 186, 192, 192, 245, 245, 258, 258, 260, 260, 261, 261, 280, 280, 282, 282, 290, 290, 297, 297, 326, 326, 328, 328, 344, 344, 349, 349, 354, 354, 355, 355, 368, 368, 374, 374], "q = (0, 1/2, 0)": [29, 29, 32, 32, 45, 45, 54, 54, 54, 54, 59, 59, 61, 61, 63, 63, 66, 66, 68, 68, 69, 69, 71, 71, 74, 74, 76, 76, 82, 82, 86, 86, 88, 88, 90, 90, 97, 97, 100, 100, 101, 101, 103, 103, 111, 111, 113, 113, 121, 121, 123, 123, 124, 124, 127, 127, 129, 129, 136, 136, 156, 156, 158, 158, 168, 168, 169, 169, 173, 173, 175, 175, 184, 184, 186, 186, 251, 251, 251, 251, 261, 261, 264, 264, 281, 281, 281, 281, 295, 295, 300, 300, 324, 324, 327, 327, 340, 340, 346, 346, 352, 352, 365, 365, 366, 366, 369, 369], "q = (1/2, 0, 1/2)": [36, 36, 44, 44, 49, 49, 53, 53, 56, 56, 61, 61, 62, 62, 62, 62, 70, 70, 70, 70, 71, 71, 72, 72, 73, 73, 77, 77, 80, 80, 81, 81, 83, 83, 87, 87, 91, 91, 98, 98, 104, 104, 111, 111, 111, 111, 113, 113, 113, 113, 116, 116, 129, 129, 129, 129, 135, 135, 142, 142, 151, 151, 157, 157, 164, 164, 166, 166, 172, 172, 181, 181, 184, 184, 192, 192, 246, 246, 257, 257, 259, 259, 260, 260, 279, 279, 283, 283, 291, 291, 296, 296, 331, 331, 331, 331, 346, 346, 347, 347, 350, 350, 352, 352, 366, 366, 377, 377], "q = (0, 1/2, 1/2)": [37, 37, 40, 40, 42, 42, 42, 42, 54, 54, 57, 57, 65, 65, 66, 66, 67, 67, 69, 69, 70, 70, 71, 71, 74, 74, 77, 77, 77, 77, 81, 81, 86, 86, 92, 92, 96, 96, 99, 99, 103, 103, 104, 104, 110, 110, 114, 114, 122, 122, 122, 122, 123, 123, 127, 127, 133, 133, 133, 133, 157, 157, 158, 158, 168, 168, 169, 169, 173, 173, 174, 174, 183, 183, 188, 188, 251, 251, 252, 252, 261, 261, 264, 264, 281, 281, 281, 281, 296, 296, 298, 298, 324, 324, 325, 325, 341, 341, 346, 346, 352, 352, 364, 364, 367, 367, 369, 369], "q = (1/2, 0, 0)": [38, 38, 43, 43, 45, 45, 52, 52, 60, 60, 62, 62, 63, 63, 65, 65, 68, 68, 68, 68, 70, 70, 73, 73, 73, 73, 76, 76, 79, 79, 82, 82, 82, 82, 84, 84, 91, 91, 103, 103, 104, 104, 104, 104, 112, 112, 113, 113, 114, 114, 119, 119, 127, 127, 129, 129, 135, 135, 142, 142, 152, 152, 156, 156, 164, 164, 166, 166, 173, 173, 182, 182, 184, 184, 192, 192, 246, 246, 257, 257, 259, 259, 260, 260, 280, 280, 283, 283, 291, 291, 296, 296, 330, 330, 334, 334, 346, 346, 347, 347, 349, 349, 353, 353, 366, 366, 377, 377], "q = (1/2, 1/2, 0)": [43, 43, 43, 43, 51, 51, 51, 51, 58, 58, 58, 58, 61, 61, 61, 61, 70, 70, 70, 70, 74, 74, 74, 74, 77, 77, 77, 77, 81, 81, 81, 81, 85, 85, 85, 85, 92, 92, 92, 92, 100, 100, 100, 100, 112, 112, 112, 112, 123, 123, 123, 123, 126, 126, 126, 126, 132, 132, 132, 132, 160, 160, 160, 160, 170, 170, 170, 170, 171, 171, 171, 171, 186, 186, 186, 186, 251, 251, 251, 251, 262, 262, 262, 262, 281, 281, 281, 281, 296, 296, 296, 296, 325, 325, 325, 325, 344, 344, 344, 344, 358, 358, 358, 358, 368, 368, 368, 368], "q = (1/2, 1/2, 1/2)": [43, 43, 43, 43, 52, 52, 52, 52, 58, 58, 58, 58, 63, 63, 63, 63, 67, 67, 67, 67, 72, 72, 72, 72, 79, 79, 79, 79, 80, 80, 80, 80, 83, 83, 83, 83, 95, 95, 95, 95, 101, 101, 101, 101, 111, 111, 111, 111, 123, 123, 123, 123, 126, 126, 126, 126, 132, 132, 132, 132, 160, 160, 160, 160, 170, 170, 170, 170, 171, 171, 171, 171, 186, 186, 186, 186, 251, 251, 251, 251, 262, 262, 262, 262, 281, 281, 281, 281, 296, 296, 296, 296, 325, 325, 325, 325, 344, 344, 344, 344, 359, 359, 359, 359, 369, 369, 369, 369]}, "dispersion_cm-1": {"(ζ, 0, 0)": {"ζ = 0": [0, 0, 0, 45, 48, 50, 51, 52, 53, 54, 55, 57, 58, 61, 62, 63, 65, "…", 357, 361, 372, 375, 375], "ζ = 1/4*": [22, 24, 41, 44, 46, 49, 51, 54, 55, 56, 57, 57, 60, 61, 63, "…", 355, 362, 371, 374, 378], "ζ = 1/2": [38, 38, 43, 43, 45, 45, 52, 52, 60, 60, 62, 62, 63, 63, 65, 65, 68, 68, 68, 68, 70, 70, 73, 73, 73, 73, 76, 76, 79, 79, "…", 347, 347, 349, 349, 353, 353, 366, 366, 377, 377]}, "(0, ζ, 0)": {"ζ = 0": [0, 0, 0, 45, 48, 50, 51, 52, 54, 55, 55, 57, 58, 61, 62, 63, 65, "…", 356, 361, 370, 372, 375], "ζ = 1/4*": [15, 16, 27, 43, 45, 46, 51, 52, 54, 56, 57, 58, 59, 60, 61, "…", 362, 362, 369, 370, 373], "ζ = 1/2": [29, 29, 32, 32, 45, 45, 54, 54, 54, 54, 59, 59, 61, 61, 63, 63, 66, 66, 68, 68, 69, 69, 71, 71, 74, 74, 76, 76, 82, 82, "…", 346, 346, 352, 352, 365, 365, 366, 366, 369, 369]}, "(0, 0, ζ)": {"ζ = 0": [0, 0, 0, 45, 48, 50, 52, 52, 53, 54, 55, 57, 59, 61, 62, 63, 65, "…", 356, 369, 370, 372, 375], "ζ = 1/4*": [14, 14, 25, 37, 41, 51, 52, 53, 54, 55, 55, 58, 58, 61, 64, "…", 356, 368, 369, 373, 375], "ζ = 1/2": [26, 26, 28, 28, 49, 49, 52, 52, 53, 53, 56, 56, 60, 60, 61, 61, 65, 65, 68, 68, 71, 71, 72, 72, 74, 74, 76, 76, 83, 83, "…", 349, 349, 354, 354, 355, 355, 368, 368, 374, 374]}}, "density_of_states": {"bin_width_cm-1": 20, "percent_of_modes": [0, 2, 9, 16, 10, 10, 8, 4, 7, 5, 0, 0, 4, 4, 7, 0, 4, 7, 4]}, "mean_frequency_cm-1": 165, "mean_frequency_by_element_cm-1": {"Rb": 78, "Fe": 193, "S": 216}, "debye_temperature_of_the_mean_frequency_K": 316, "widest_gap_cm-1": 51, "branch_groups": [{"branches": 76, "range_cm-1": [0, 194], "kinetic_energy_percent": {"Rb": 47, "S": 33, "Fe": 19}}, {"branches": 8, "range_cm-1": [245, 266], "kinetic_energy_percent": {"S": 72, "Fe": 27}}, {"branches": 4, "range_cm-1": [279, 283], "kinetic_energy_percent": {"S": 66, "Fe": 34}}, {"branches": 4, "range_cm-1": [290, 308], "kinetic_energy_percent": {"S": 74, "Fe": 26}}, {"branches": 16, "range_cm-1": [324, 378], "kinetic_energy_percent": {"S": 70, "Fe": 30}}], "zero_point_energy_meV_per_atom": 30.7, "vibrational_free_energy_meV_per_atom": {"50 K": 30, "100 K": 24, "200 K": 2, "298 K": -31, "600 K": -175, "1000 K": -426}, "vibrational_entropy_J_per_K_mol_atoms": {"50 K": 5.6, "100 K": 14.5, "200 K": 27.8, "298 K": 36.8, "600 K": 53.6, "1000 K": 66.2}, "isochoric_heat_capacity_J_per_K_mol_atoms": {"50 K": 9.4, "100 K": 16.2, "200 K": 21.6, "298 K": 23.3, "600 K": 24.5, "1000 K": 24.8}, "isochoric_specific_heat_at_298_K_J_per_g_K": 0.422, "mean_on_site_force_constant_N_per_m": {"Rb": 35, "Fe": 159, "S": 106}, "rms_displacement_along_one_axis_at_298_K_Å": {"Rb": 0.144, "Fe": 0.111, "S": 0.124}, "rms_displacement_along_one_axis_at_0_K_Å": {"Rb": 0.054, "Fe": 0.048, "S": 0.058}, "rms_displacement_by_axis_at_298_K_Å": {"Rb": {"a": 0.141, "b": 0.152, "c": 0.139}, "Fe": {"a": 0.113, "b": 0.106, "c": 0.115}, "S": {"a": 0.125, "b": 0.12, "c": 0.126}}}, "ground_state": {"method": "r²SCAN+rVV10", "program": "dft", "energy_above_hull_meV_per_atom": 0, "magnetic_order": "antiferromagnetic"}, "notes_on_the_results": {"notes": ["The optical frequencies at Γ are without the shift of the longitudinal modes, which takes none above the highest.", "The zone's boundary is listed only where a wave doubles the cell. The softest mode there has 57% of its kinetic energy on Rb, 23% on S and 20% on Fe, and moves the atoms mostly along b. Rb moves furthest.", "The forces are those of its calculated antiferromagnetic order at 0 K."]}, "run_times": {"this_property": ["r²SCAN+rVV10 single point, 132 runs (spin-polarised): from 49 s (36 atoms, 32 k-points) to 3.6 min (72 atoms, 16 k-points) on 16 vCPUs (AMD EPYC), summing to 4.9 h.", "PBEsol+U single point, 2 runs (36 atoms, spin-polarised): 15 s (12 k-points) and 43 s (54 k-points) on 16 vCPUs (AMD EPYC).", "PBEsol+U relaxation (36 atoms, 12 k-points, spin-polarised, 5 steps): 28 s on 16 vCPUs (AMD EPYC).", "PBEsol+U single point with band energies, 3 runs (36 atoms, 54 k-points, spin-polarised): from 46 s (bands at 10 k-points) to 88 s (bands at 57 k-points) on 16 vCPUs (AMD EPYC), summing to 3.1 min.", "PBEsol+U DFPT permittivity and Born charges with their ground state (36 atoms, 16 k-points, further k-points of its own for the field's response, spin-polarised): 4.5 min on 16 vCPUs (AMD EPYC).", "phonopy, phonon spectrum and thermal properties from given force constants (36 atoms): 6 s on 4 vCPUs (AMD EPYC).", "phonopy, phonon density of states from given force constants (36 atoms): 3 s on 4 vCPUs (AMD EPYC).", "phonopy, phonon dispersion from given force constants (36 atoms): 3 s on 4 vCPUs (AMD EPYC).", "Together these used 81 vCPU-hours."]}}